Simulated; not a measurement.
{"formula": "TaTe5", "space_group": "Cmcm", "property": "optical response and colour of a metal", "method": {"name": "r²SCAN+rVV10", "program": "dft", "known_error": "In our tests on 21 metals, its reflectance near 633 nm missed the measured one by 4 percentage points in the median, but by 19 to 28 in copper, TiN and AuAl₂, and in an earlier test by 38 in VN."}, "notes": ["The spectrum is that of independent particles, without local fields or spin–orbit coupling. The free electrons' damping isn't calculated, but taken as 0.1 eV. The transitions between bands are smeared by 0.1 eV, and their lifetimes, which would smooth peaks and dips, are left out.", "A reflectance is a flat surface's at normal incidence, and the colour is that of its mirror reflection in daylight. They and ε are means over polarisations. The film is free-standing and has that mean ε, and the sunlight is AM1.5G. The sphere is far smaller than the wavelength, and a value for a range is a mean over photon energy.", "Local fields would change ε most for light polarised perpendicular to its layers.", "The lowest plasmon is taken as the first energy at which ε₁ rises through zero with an ε₂ under 2, or under 5 if that zero is sharp. The strongest peak of energy loss can lie far higher. Over 8 eV ε₁ often grazes zero, so the plasmon can be many eV wide, and another zero could have counted. Its energy hasn't been tested against measurement."], "structure": {"cell": {"a": 3.796, "b": 14.282, "c": 13.955}, "sites": [["Ta", "4c", 0, 0.1987, 0.25], ["Te", "4c", 0, 0.8477, 0.25], ["Te", "8f", 0, 0.2984, 0.0669], ["Te", "8f", 0, 0.4165, 0.6501]], "relaxed_in": "r²SCAN+rVV10", "starting_structure": "a calculated one from the Alexandria database"}, "values": {"unscreened_plasma_energy_of_free_electrons_eV": 3.41, "least_unscreened_plasma_energy_over_polarisations_eV": 0.74, "polarisation_of_plasmon_and_onset": "along c", "lowest_plasmon_eV": 17.9, "interband_onset_eV": null, "reflectance_percent": {"450 nm": 41, "550 nm": 42, "633 nm": 42, "650 nm": 43}, "permittivity_at_633_nm": {"ε1": 3.5, "ε2": 10}, "interband_ε2": {"0.5 eV": 50, "0.75 eV": 27, "1 eV": 24, "1.25 eV": 15, "1.5 eV": 10, "2 eV": 9.8, "3 eV": 10, "5 eV": 8.8}, "colour_CIELAB": {"L*": 71, "a*": -1, "b*": 0, "C*": 1}, "sunlight_absorbed_by_an_opaque_piece_percent": 51, "daylight_through_a_10_nm_film_percent": 36, "width_of_hyperbolic_range_eV": 0.13, "absorption_of_a_small_sphere_in_water_um2_per_um3": {"400 to 700 nm": 15, "700 to 1350 nm": 5.9}, "mean_interband_ε2_from_800_to_2500_nm": 24}, "ground_state": {"method": "r²SCAN+rVV10", "program": "dft", "energy_above_hull_meV_per_atom": 67, "magnetic_order": "none"}, "notes_on_the_results": {"notes": ["The free electrons' plasma energy is 3.41 eV (3.8 along a, 0.7 along b and 4.4 along c). The plasmon is given for light polarised along c, where the crystal conducts best. That polarisation's ε₁ first rises through zero at 1.93 eV, but with an ε₂ of 18 that is too damped to count as a plasmon. The lowest zero that is sharp, or has little loss, is the plasmon at 17.90 eV.", "Up to 8 eV, the mean ε₂ of the transitions between bands has a local peak of 13 at 2.4 eV. For light polarised along c, the ε₂ of the transitions between bands is already over 1 at 0.3 eV, the lowest energy that is looked at, so no onset is given. A clear window, in which it stays under 1 just above the plasmon, is looked for only where the plasmon lies under 5 eV.", "At 633 nm, by axis, ε is −1.3 + 8.2i along a, 11 + 3.7i along b and 0.47 + 18i along c. Depending on the polarisation, it reflects 43% along a, 31% along b and 52% along c, a contrast of 20 points by the unrounded values.", "The absorption of a small sphere of it in water has no strong, clear peak between 0.5 and 5 eV, but rises to 55 μm² per μm³ by 5 eV. The sphere's plasmon needs ε₁ near −3.5 and a small ε₂.", "From 0.34 eV to 0.47 eV the crystal is hyperbolic: ε₁ is negative for one polarisation and positive for another, and in both larger in size than ε₂. The loss matters least at 0.39 eV, where ε is −93 + 79i along a, 8.9 + 7.5i along b and −61 + 118i along c. Its lower end is set by the positive ε₁, and just beyond it ε is 8.3 + 8.5i along b. Its upper end is set by the negative ε₁, and just beyond it ε is −59 + 59i along a."]}, "run_times": {"this_property": ["r²SCAN+rVV10 single point with independent-particle optics (12 atoms, 180 k-points, 112 empty bands): 64 min on 16 vCPUs (AMD EPYC)."]}}